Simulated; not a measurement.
{"formula": "CeNiSb2", "space_group": "P2_1/m", "property": "Bader charges", "method": {"name": "r²SCAN, with Bader's analysis of the density", "program": "our DFT code", "known_error": "In our tests on over 100 crystals, our DFT code's and VASP's mean charges of an element differed by 0.01 e in the median, and by about 0.3 e at most, in perchlorates, where our DFT code's match a calculation with all the electrons."}, "notes": ["A Bader charge is not an oxidation state: in a salt it's usually smaller, and in an alloy it also counts how the atoms share the space.", "Our own script averages the atoms' charges, and gives any maximum of the density on a bond between two like atoms of a non-metal or metalloid to those atoms.", "Electrons between the atoms, as in an electride, count as an atom's unless the density has a maximum there.", "The values leave out spin–orbit coupling.", "The remaining notes are on the crystal's structure and ground state.", "r²SCAN leaves the 4f electron of trivalent Ce at the Fermi level, which can make an insulator a metal. A partly filled 4f shell has several states in r²SCAN, and a calculation can end in one that is up to 0.1 eV per atom above the lowest.", "r²SCAN can give a metal moments that are too large, or that the real one lacks, and can choose the wrong order."], "structure": {"cell": {"a": 4.421, "b": 4.376, "c": 9.804, "beta": 91.01}, "sites": [["Ce", "2e", 0.2399, 0.25, 0.2392], ["Ni", "2e", 0.7934, 0.25, 0.0012], ["Sb", "2e", 0.2788, 0.25, 0.8708], ["Sb", "2e", 0.7507, 0.25, 0.4995]], "relaxed_in": "r²SCAN", "starting_structure": "a calculated one from the Materials Project"}, "values": {"mean_charges_e": {"Ce": 1.49, "Ni": -0.35, "Sb": -0.57}, "mean_basin_volumes_Å3": {"Ce": 21.4, "Ni": 14.3, "Sb": 29.5}}, "ground_state": {"method": "r²SCAN", "program": "our DFT code", "energy_above_hull_meV_per_atom": 25, "magnetic_order": "ferrimagnetic"}, "notes_on_the_results": {"notes": ["The remaining notes are on the crystal's structure and ground state.", "The crystal's relaxation began in space group P4/nmm with 8 atoms in the primitive cell, and didn't keep that symmetry."]}, "run_times": {"this_property": ["Our DFT code, r²SCAN single point with Bader charges (16 atoms, 240 k-points, spin-polarised): 7.7 min on 16 vCPUs (AMD EPYC)."]}}